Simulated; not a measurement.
{"formula": "Ba4ZrOs3O12", "space_group": "R-3m", "property": "Bader charges", "method": {"name": "r²SCAN, with Bader's analysis of the density", "program": "our DFT code", "known_error": "In our tests on over 100 crystals, our DFT code's and VASP's mean charges of an element differed by 0.01 e in the median, and by about 0.3 e at most, in perchlorates, where our DFT code's match a calculation with all the electrons."}, "notes": ["Sites are numbered by element in the order of the structure's list, and are given only where an element's atoms differ by 0.05 e or more.", "A Bader charge is not an oxidation state: in a salt it's usually smaller, and in an alloy it also counts how the atoms share the space.", "Our own script averages the atoms' charges, and gives any maximum of the density on a bond between two like atoms of a non-metal or metalloid to those atoms.", "The values leave out spin–orbit coupling.", "The remaining notes are on the crystal's structure and ground state.", "With spin–orbit coupling a gap in r²SCAN is usually too narrow, so it needn't be nearer the real one than the gap without.", "The magnetic orders were compared without spin–orbit coupling, which is strong on Os, and can change which is lowest.", "r²SCAN can choose the wrong magnetic order, or give one to a crystal that really has none."], "caution": "The crystal's structure or ground state is in some doubt; see the notes after the results.", "values": {"mean_charges_e": {"Ba": 1.62, "Zr": 2.6, "Os": 1.86, "O": -1.22}, "charges_of_unlike_sites_e": {"Os1": 1.58, "Os2": 2.0, "O1": -1.16, "O2": -1.28}, "mean_basin_volumes_Å3": {"Ba": 22.4, "Zr": 9.9, "Os": 11.4, "O": 12.6}}, "structure": {"cell": {"a": 5.815, "c": 29.178}, "sites": [["Ba", "6c", 0, 0, 0.1296], ["Ba", "6c", 0, 0, 0.2862], ["Zr", "3a", 0, 0, 0], ["Os", "3b", 0, 0, 0.5], ["Os", "6c", 0, 0, 0.412], ["O", "18h", 0.1561, 0.8439, 0.4549], ["O", "18h", 0.1628, 0.8372, 0.6263]], "relaxed_in": "r²SCAN", "starting_structure": "a calculated one from the Open Quantum Materials Database"}, "ground_state": {"method": "r²SCAN", "program": "our DFT code", "energy_above_hull_meV_per_atom": 25, "magnetic_order": "antiferromagnetic"}, "notes_on_the_results": {"notes": ["The remaining notes are on the crystal's structure and ground state.", "Without a U, the gap in r²SCAN of a compound with moments on an open d shell can be several times too narrow.", "By the formula's charges, its Os has four 5d electrons, and in an octahedron spin–orbit coupling usually leaves such an ion with no moment (J = 0). So the real crystal may well have no moments on Os, and no order of them. In our tests K₂OsBr₆ and Ba₂YIrO₆ kept their moments even with the coupling, though both are really non-magnetic (Warzanowski et al., doi:10.1103/PhysRevB.108.125120, 2023; and Hammerath et al., arXiv:1707.06027, 2017)."]}, "run_times": {"this_property": ["Our DFT code, r²SCAN single point with Bader charges (20 atoms, 196 k-points, spin-polarised): 48 s on 16 vCPUs (Intel Xeon)."]}}